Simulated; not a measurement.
{"formula": "Cu2SnF8", "space_group": "C2/m", "property": "band gap and magnetic moments under pressure", "method": {"name": "r²SCAN, from cells of slightly less and more volume with the shape and atoms relaxed, at 0 K", "program": "dft", "known_error": "In our tests of r²SCAN on nine mostly stiff crystals without moments, the gap's dE/d ln V was on average 1.0 eV from the measured one and its dE/dP 7 meV per GPa, though a soft crystal's error per GPa can be many times that, and those tests say nothing of a magnet's slopes."}, "notes": ["The slopes leave out spin–orbit coupling, which can change them.", "The remaining notes are on the crystal's structure and ground state.", "r²SCAN can choose the wrong magnetic order, or give one to a crystal that really has none."], "caution": "The crystal's structure or ground state is in some doubt; see the notes after the results.", "structure": {"cell": {"a": 8.856, "b": 6.785, "c": 4.556, "beta": 92.6}, "sites": [["Cu", "4i", 0.3836, 0, 0.7397], ["Sn", "2a", 0, 0, 0], ["F", "4i", 0.1692, 0, 0.7283], ["F", "4i", 0.4079, 0, 0.2524], ["F", "8j", 0.1105, 0.2051, 0.2284]], "relaxed_in": "r²SCAN", "starting_structure": "a calculated one from the Alexandria database"}, "values": {"gap_slope_with_pressure_meV_per_GPa": -20.3, "gap_slope_with_log_volume_eV": 1.08, "least_direct_gap_slope_with_log_volume_eV": 1.44, "log_moment_slope_with_log_volume": -0.01, "hydrostatic_bulk_modulus_GPa": 53.2}, "ground_state": {"method": "r²SCAN", "program": "dft", "energy_above_hull_meV_per_atom": 49, "band_gap_eV": 0.93, "band_gap_with_spin_orbit_eV": 0.92, "magnetic_order": "antiferromagnetic"}, "notes_on_the_results": {"notes": ["With 2% less and more volume (steps of 0.02 in ln V), and the shape and atoms relaxed, in the same magnetic order, the pressure changes by +1.11 and −1.02 GPa, which is a bulk modulus of 53.2 GPa. Each 1% of volume changes a by 0.45%, b by 0.15% and c by 0.37%, and the angles too.", "The r²SCAN gap changes by −21 meV when squeezed and by +22 meV when stretched, so dE/d ln V is 1.08 eV and dE/dP is −20.3 meV per GPa.", "The least direct gap changes by −29 meV when squeezed and by +29 meV when stretched, so its dE/d ln V is 1.44 eV and its dE/dP is −27.1 meV per GPa.", "The integral of the spin density's size, which is 0.19 μB per atom, changes by +0.02% when squeezed and by −0.03% when stretched, so d ln m/d ln V is −0.01.", "The remaining notes are on the crystal's structure and ground state.", "Without a U, the gap in r²SCAN of a compound with moments on an open d shell can be several times too narrow."]}, "run_times": {"this_property": ["r²SCAN relaxation in a fixed cell, 7 runs (22 atoms, 144 k-points, spin-polarised): from 23 s (2 steps) to 43 s (6 steps) on 16 vCPUs, summing to 3.8 min.", "r²SCAN single point with band energies, 3 runs (22 atoms, 144 k-points, bands at 64 k-points, spin-polarised): 22 to 24 s each on 16 vCPUs (AMD EPYC), summing to 69 s.", "Together these used 79 vCPU-minutes."]}}